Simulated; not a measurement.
{"material": "amorphous SiO₂/largely crystalline HfO₂ with an oxide layer of 75% Ag and 25% Mg", "family": "dipole layers between amorphous silica and largely crystalline hafnia", "design": {"dopant": "Mg", "codopant": "Ag", "share": 75}, "added_cations_1e14_per_cm2": {"Ag": 5.44, "Mg": 1.81}, "method": "Learned potentials made this structure. NEP89 quenched the two films, and PET-MAD relaxed them, and then, with every mass set to 25 u, melted the middle of the stack at 5000 K, held it at 3200 K for 4.5 ps, cooled it to 1400 K in 9 ps and then to 100 K, and relaxed it. r²SCAN at 500 eV (PAW, Γ point, dipole correction) then relaxed it for up to 12 steps, towards 0.12 eV/Å. Atoms tagged 0 stayed where the potentials put them, and those tagged 2 moved as one body. The undoped stacks' and crystalline oxides' values were calculated beforehand in the DFT code, with the same PAW files. A threshold shift is the vacuum step of a blank, which is the same stack with a layer of HfO₂, less this stack's.", "check_against_measurements": "This method missed its check: for six elements, differences between mean shifts were 0.32 V off, where 0.25 was allowed and predicting no change gives 0.44. That supports a large change's direction, and not its size. The other quantities are unchecked. No measured shift was compared for Ag.", "limits": "There is no silicon channel, gate metal or fixed charge, and the layer was put at the interface by hand. The potentials have no explicit long-range electrostatics. PET-MAD's energies favour large dipoles more than r²SCAN's do, so it probably exaggerates differences between layers. The slab's free faces can set its gap. The melt's height is fixed by an assumed volume for each oxide, which the added thickness mostly repeats.", "note": "This is one small glass. Its step scatters from glass to glass by 0.6 to 1.2 V, depending on the layer, so only the mean of many is a prediction. A state's shares are as the DFT code divides it among the atoms, and another division would give other shares.", "zero_of_the_shifts": "The blank only adds HfO₂ to HfO₂, which should shift nothing, yet its vacuum step lies 0.26 ± 0.05 V from that of the stack with no layer, for an unknown cause. So the zero of these shifts is unsure by about that much, and those from the blank were mostly more negative than the measured ones.", "threshold_shift_of_all_cells_V": {"mean": -0.831, "standard_error": 0.078, "cells": 123, "mean_from_the_stack_with_no_layer": -0.569}, "r2SCAN": {"vacuum_step_hafnia_less_silica_eV": -0.764, "slab_gap_eV": 2.129, "highest_filled_state_shares": {"O": 0.34, "Si": 0.03, "Hf": 0.0, "Mg": 0.0, "Ag": 0.62}, "lowest_empty_state_shares": {"O": 0.45, "Si": 0.07, "Hf": 0.05, "Mg": 0.01, "Ag": 0.41}, "threshold_shift_V": -0.262, "largest_force_left_eV_per_angstrom": 0.114, "dopants": {"Ag": {"effective_coordination_number": 3.16, "oxygen_bond_angstrom": 2.294, "share_of_its_oxygens_on_Si": 0.56, "share_of_its_oxygens_on_Hf": 0.5}, "Mg": {"effective_coordination_number": 4.67, "oxygen_bond_angstrom": 2.082, "share_of_its_oxygens_on_Si": 0.38, "share_of_its_oxygens_on_Hf": 0.75}}, "Si_O_Si_bridges": 42, "oxygens_on_one_Si": 11, "O_O_bonds": 0}, "structure_from_the_learned_potentials": {"cell_angstrom": [10.5, 10.5, 28.0], "elements": "O Si O Si O O O O O O Si O Si O O O O Si O Si O O O Si O O Si O O O O Si Si Si O O Si O Si O O O O O O O Si Si Si O Si O Si Si O Si O O O O Si O Si Si O O O O O O Si O O Hf O O O O O O O Hf O O Hf O O Hf Hf Hf Hf O O O O O Hf O O O O O Hf O Hf Hf Hf O Hf O Hf Hf O O O Hf O Hf Hf O O O O Hf O O O O O O Hf O O Hf O O Hf O O Hf Hf O O O O O Mg Ag Mg Ag Ag Ag Ag O O O Ag", "tags": "1000110001011011010110111001100111110001110011100010011110000100000001001121121222111222111222112121122121211221121121122122122221122211211222111111111111111", "positions_angstrom": [[1.526, 3.73, 9.587], [8.499, 0.38, 6.247], [6.005, 5.307, 7.84], [9.253, 5.872, 6.782], [8.418, 9.832, 14.068], [6.708, 3.784, 10.044], [2.183, 1.842, 8.028], [8.112, 10.235, 7.69], [0.698, 2.908, 6.108], [6.097, 8.988, 9.05], [9.8, 2.844, 6.955], [8.561, 4.522, 11.724], [1.06, 2.194, 9.161], [5.594, 0.103, 7.221], [3.072, 3.707, 11.767], [8.99, 10.354, 11.533], [1.512, 9.627, 7.697], [6.209, 8.391, 10.543], [10.091, 1.973, 8.291], [8.955, 7.316, 9.59], [4.241, 3.96, 9.349], [7.318, 10.379, 5.235], [7.012, 0.842, 9.64], [2.93, 4.27, 10.267], [7.083, 8.292, 15.828], [7.854, 5.862, 5.95], [1.434, 7.113, 5.933], [0.095, 8.75, 12.955], [2.813, 8.434, 9.66], [1.994, 0.681, 5.668], [9.397, 4.352, 7.321], [0.958, 7.378, 13.009], [9.618, 10.059, 13.053], [6.689, 2.907, 14.45], [4.743, 6.302, 14.782], [4.875, 7.611, 11.041], [5.011, 2.874, 6.032], [5.503, 6.865, 5.732], [4.252, 7.87, 5.74], [7.534, 7.38, 10.336], [2.341, 7.591, 12.136], [1.077, 1.271, 10.438], [9.069, 6.907, 8.046], [4.816, 9.271, 5.024], [10.258, 7.711, 10.287], [2.922, 5.904, 10.257], [7.283, 3.518, 11.575], [2.5, 8.381, 8.088], [2.096, 2.129, 6.424], [8.59, 2.023, 6.225], [3.246, 7.357, 10.812], [5.71, 4.23, 5.451], [5.738, 3.947, 8.716], [9.283, 5.15, 13.1], [7.527, 1.915, 11.788], [7.521, 0.444, 11.144], [6.934, 4.146, 15.489], [1.685, 7.072, 7.552], [0.053, 6.23, 5.814], [9.991, 10.393, 5.941], [1.025, 9.971, 6.167], [6.441, 3.73, 12.984], [6.66, 10.376, 8.403], [6.28, 5.552, 6.238], [3.852, 8.416, 7.207], [5.303, 1.534, 5.15], [3.381, 3.003, 5.998], [5.571, 2.79, 7.577], [1.128, 8.597, 5.338], [0.097, 0.795, 13.549], [5.718, 0.02, 5.598], [2.946, 6.941, 5.247], [7.379, 2.735, 18.229], [10.039, 2.169, 15.026], [6.393, 9.202, 21.156], [0.059, 6.082, 12.633], [10.307, 8.487, 17.976], [6.39, 3.955, 21.157], [5.512, 1.819, 14.684], [8.143, 3.629, 22.968], [8.142, 8.881, 22.969], [4.64, 5.07, 21.451], [3.018, 0.603, 17.149], [1.248, 0.135, 19.331], [0.986, 4.156, 17.092], [9.891, 9.203, 21.153], [1.149, 1.187, 22.916], [8.141, 10.318, 21.443], [8.107, 4.232, 17.305], [2.882, 1.569, 18.886], [3.117, 7.133, 15.643], [9.894, 1.229, 20.962], [4.643, 1.187, 22.915], [2.889, 3.956, 21.158], [8.222, 6.111, 13.889], [1.436, 2.974, 15.513], [4.643, 10.317, 21.444], [4.623, 2.502, 18.784], [1.14, 3.627, 22.976], [6.103, 0.096, 17.09], [4.633, 5.467, 19.296], [6.392, 6.48, 20.966], [2.891, 7.733, 22.547], [2.892, 7.94, 17.644], [2.891, 2.48, 22.543], [6.405, 6.517, 18.919], [9.892, 2.483, 22.544], [5.464, 8.077, 18.205], [4.271, 9.56, 17.384], [1.137, 8.88, 22.97], [1.142, 5.068, 21.45], [10.059, 10.42, 18.351], [6.873, 5.895, 17.086], [2.894, 1.233, 20.956], [7.989, 1.927, 14.707], [2.912, 6.331, 18.79], [4.637, 3.627, 22.971], [6.199, 1.337, 18.815], [6.731, 6.468, 15.181], [9.895, 3.952, 21.157], [8.135, 1.19, 22.913], [1.097, 5.646, 19.245], [1.148, 6.44, 22.92], [1.14, 10.319, 21.442], [8.007, 7.75, 18.978], [2.896, 6.483, 20.963], [2.89, 9.208, 21.161], [9.891, 6.479, 20.966], [8.143, 6.439, 22.921], [1.49, 7.2, 14.544], [9.73, 6.744, 18.842], [6.39, 1.23, 20.957], [4.643, 8.877, 22.969], [6.393, 7.731, 22.548], [9.784, 3.89, 13.963], [9.853, 5.579, 17.22], [9.892, 7.735, 22.545], [4.534, 10.448, 19.313], [1.598, 3.011, 18.497], [6.39, 2.482, 22.541], [8.144, 5.069, 21.448], [4.642, 6.436, 22.925], [10.177, 0.541, 16.485], [8.164, 5.205, 19.258], [6.534, 9.66, 11.532], [3.856, 8.958, 15.484], [7.21, 9.045, 17.758], [1.709, 10.324, 15.399], [6.913, 0.155, 15.13], [0.502, 9.752, 10.171], [1.693, 2.138, 12.499], [9.471, 8.54, 15.735], [3.993, 4.772, 13.372], [2.605, 5.491, 16.916], [9.692, 3.139, 16.779], [8.125, 10.496, 19.071], [3.457, 2.351, 15.067]]}, "structure_after_r2SCAN": {"cell_angstrom": [10.5, 10.5, 28.0], "elements": "O Si O Si O O O O O O Si O Si O O O O Si O Si O O O Si O O Si O O O O Si Si Si O O Si O Si O O O O O O O Si Si Si O Si O Si Si O Si O O O O Si O Si Si O O O O O O Si O O Hf O O O O O O O Hf O O Hf O O Hf Hf Hf Hf O O O O O Hf O O O O O Hf O Hf Hf Hf O Hf O Hf Hf O O O Hf O Hf Hf O O O O Hf O O O O O O Hf O O Hf O O Hf O O Hf Hf O O O O O Mg Ag Mg Ag Ag Ag Ag O O O Ag", "tags": "1000110001011011010110111001100111110001110011100010011110000100000001001121121222111222111222112121122121211221121121122122122221122211211222111111111111111", "positions_angstrom": [[1.538, 3.781, 9.529], [8.499, 0.38, 6.247], [6.005, 5.307, 7.84], [9.253, 5.872, 6.782], [8.385, 10.003, 13.862], [6.77, 3.794, 9.952], [2.183, 1.842, 8.028], [8.112, 10.235, 7.69], [0.698, 2.908, 6.108], [6.11, 8.996, 9.054], [9.8, 2.844, 6.955], [8.578, 4.636, 11.566], [1.063, 2.232, 9.151], [5.594, 0.103, 7.221], [3.045, 3.805, 11.746], [8.996, 10.444, 11.341], [1.512, 9.627, 7.697], [6.238, 8.435, 10.557], [10.091, 1.973, 8.291], [8.994, 7.349, 9.583], [4.259, 3.97, 9.371], [7.318, 10.379, 5.235], [6.945, 0.898, 9.6], [2.927, 4.323, 10.232], [6.933, 8.549, 15.527], [7.854, 5.862, 5.95], [1.434, 7.113, 5.933], [0.107, 8.928, 12.761], [2.87, 8.474, 9.641], [1.994, 0.681, 5.668], [9.397, 4.352, 7.321], [0.898, 7.52, 12.867], [9.605, 10.212, 12.871], [6.6, 3.076, 14.275], [4.646, 6.529, 14.558], [4.908, 7.639, 11.056], [5.011, 2.874, 6.032], [5.503, 6.865, 5.732], [4.252, 7.87, 5.74], [7.586, 7.454, 10.354], [2.35, 7.65, 12.09], [1.084, 1.347, 10.446], [9.069, 6.907, 8.046], [4.816, 9.271, 5.024], [10.327, 7.769, 10.199], [2.946, 5.958, 10.2], [7.329, 3.593, 11.474], [2.5, 8.381, 8.088], [2.096, 2.129, 6.424], [8.59, 2.023, 6.225], [3.28, 7.396, 10.788], [5.71, 4.23, 5.451], [5.738, 3.947, 8.716], [9.216, 5.327, 12.948], [7.569, 1.995, 11.728], [7.505, 0.527, 11.084], [6.813, 4.344, 15.275], [1.685, 7.072, 7.552], [0.053, 6.23, 5.814], [9.991, 10.393, 5.941], [1.025, 9.971, 6.167], [6.411, 3.874, 12.797], [6.66, 10.376, 8.403], [6.28, 5.552, 6.238], [3.852, 8.416, 7.207], [5.303, 1.534, 5.15], [3.381, 3.003, 5.998], [5.571, 2.79, 7.577], [1.128, 8.597, 5.338], [0.038, 0.961, 13.398], [5.718, 0.02, 5.598], [2.946, 6.941, 5.247], [7.255, 2.976, 17.995], [9.944, 2.35, 14.881], [6.213, 9.483, 20.861], [0.008, 6.229, 12.484], [10.171, 8.744, 17.763], [6.21, 4.236, 20.862], [5.407, 2.005, 14.461], [7.963, 3.91, 22.673], [7.963, 9.161, 22.674], [4.461, 5.35, 21.156], [2.835, 0.849, 16.849], [1.092, 0.405, 19.051], [0.848, 4.425, 16.854], [9.712, 9.484, 20.857], [0.969, 1.468, 22.621], [7.961, 10.599, 21.148], [7.983, 4.46, 17.052], [2.726, 1.825, 18.586], [3.016, 7.369, 15.414], [9.715, 1.509, 20.666], [4.463, 1.468, 22.62], [2.709, 4.237, 20.863], [8.124, 6.322, 13.638], [1.327, 3.215, 15.323], [4.463, 10.598, 21.148], [4.467, 2.749, 18.423], [0.96, 3.908, 22.681], [5.963, 0.339, 16.807], [4.456, 5.744, 19.009], [6.212, 6.76, 20.671], [2.711, 8.014, 22.252], [2.759, 8.212, 17.37], [2.711, 2.761, 22.248], [6.234, 6.764, 18.62], [9.712, 2.763, 22.249], [5.31, 8.328, 17.904], [4.122, 9.829, 17.084], [0.958, 9.161, 22.675], [0.962, 5.348, 21.155], [9.885, 10.673, 18.134], [6.765, 6.153, 16.804], [2.714, 1.514, 20.66], [7.892, 2.101, 14.564], [2.741, 6.603, 18.516], [4.458, 3.908, 22.676], [6.042, 1.591, 18.522], [6.628, 6.714, 14.92], [9.715, 4.233, 20.862], [7.955, 1.471, 22.618], [0.924, 5.906, 18.951], [0.968, 6.72, 22.624], [0.961, 10.6, 21.147], [7.837, 7.994, 18.691], [2.716, 6.764, 20.668], [2.71, 9.488, 20.866], [9.712, 6.76, 20.671], [7.964, 6.72, 22.626], [1.322, 7.383, 14.434], [9.558, 6.989, 18.559], [6.21, 1.51, 20.662], [4.463, 9.157, 22.674], [6.213, 8.012, 22.253], [9.664, 4.099, 13.862], [9.696, 5.845, 16.917], [9.712, 8.016, 22.25], [4.353, 10.707, 19.014], [1.468, 3.296, 18.266], [6.21, 2.762, 22.246], [7.964, 5.35, 21.153], [4.462, 6.717, 22.63], [10.017, 0.749, 16.277], [8.001, 5.46, 18.975], [6.536, 9.734, 11.514], [3.732, 9.195, 15.186], [7.056, 9.288, 17.479], [1.623, 10.529, 15.038], [6.821, 0.312, 14.877], [0.572, 9.821, 10.104], [1.74, 2.202, 12.486], [9.398, 8.721, 15.538], [3.929, 4.963, 13.266], [2.48, 5.746, 16.667], [9.587, 3.355, 16.612], [7.935, 10.732, 18.819], [3.364, 2.546, 14.897]]}, "run_times": ["melt and quench of 2 cells with the learned potential PET-MAD, 64 runs (157 atoms): 2,581 to 6,597 s each on 4 vCPUs (AMD EPYC, Intel Xeon).", "r²SCAN relaxation, 125 runs (157 atoms): 120 to 1,118 s each on 16 vCPUs (AMD EPYC, Intel Xeon).", "HSE06 single point, 4 runs (157 atoms): 373 to 488 s each on 16 vCPUs (AMD EPYC)."]}